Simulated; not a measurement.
{"series": "HfO2 with 2 X on cation sites and 2 anion vacancies, in a cell of 32 formula units, as a (111) film at -2% strain", "what_changes": "the element X", "about": "These values are gathered from the members' own records, and the series may have further members that aren't given here. A pair of members is compared in the methods that have both. The methods disagree on it if two put it in opposite orders, each by more than any stated margin, and it's otherwise too close to tell if one is within that margin. Signs are counted likewise. A percentage is null where the mean size is within the margin. Agreement between methods doesn't show that they're right.", "quantities": [{"quantity": "the monoclinic (P2₁/c) phase's energy over that of the polar phase in the film's named orientation, in meV per formula unit"}, {"quantity": "the tetragonal (P4₂/nmc) phase's energy over that of the polar phase in the film's named orientation, in meV per formula unit"}, {"quantity": "the best-oriented polar phase's energy over that of the polar phase in the film's named orientation, in meV per formula unit"}, {"quantity": "the polar phase's gap, in eV", "methods_and_checks": ["DFT, from structures that the learned potential PET-MAD proposed. Each semilocal functional has its own relaxations, and any other method is a single point on those of r²SCAN+rVV10. A film is a bulk cell, strained from its own composition's stress-free polar phase. The gap counts a defect's level. The nearest checks against measurements follow. The HSE06 gap, against a film of Hf0.5Zr0.5O2: 6% too high on 1 value (mark 10%). This met our marks."], "agreement": {"margin": 0.03, "all methods": {"on_each_pair's_order": {"agree": 3, "disagree": 1, "too_close_to_tell": 2}}}}, {"quantity": "the barrier to uniform reversal by the tetragonal structure, in meV per formula unit"}, {"quantity": "the barrier to uniform reversal across the cation planes, in meV per formula unit"}, {"quantity": "the barrier on the lowest free path found, in meV per formula unit"}, {"quantity": "the polarisation that reverses by the tetragonal structure, in μC/cm²", "methods_and_checks": ["DFT, from structures that the learned potential PET-MAD proposed. Each semilocal functional has its own relaxations, and any other method is a single point on those of r²SCAN+rVV10. A film is a bulk cell, strained from its own composition's stress-free polar phase. The nearest checks against measurements follow, for r²SCAN+rVV10. The polarisation by the tetragonal route, against spontaneous ones inferred from Y-doped HfO2 films: 12% off on 3 values (mark 20%). This met our marks. That polarisation, against √3 times the remanent one of (111) HfO2 films with Ce, Y or Zr: 2.1 times as large on 5 values (mark 20%); the changes are 46% off; 2 of 2 go the right way. This missed our marks. A remanent value counts only the part of a film that is polar and switches."], "agreement": {"margin": 0.3, "all methods": {"on_each_pair's_order": {"agree": 0, "disagree": 1}}}}, {"quantity": "the polarisation that reverses across the cation planes, in μC/cm²", "methods_and_checks": ["DFT, from structures that the learned potential PET-MAD proposed. Each semilocal functional has its own relaxations, and any other method is a single point on those of r²SCAN+rVV10. A film is a bulk cell, strained from its own composition's stress-free polar phase. The nearest checks against measurements follow, for r²SCAN+rVV10. The polarisation by the tetragonal route, against spontaneous ones inferred from Y-doped HfO2 films: 12% off on 3 values (mark 20%). This met our marks. That polarisation, against √3 times the remanent one of (111) HfO2 films with Ce, Y or Zr: 2.1 times as large on 5 values (mark 20%); the changes are 46% off; 2 of 2 go the right way. This missed our marks. A remanent value counts only the part of a film that is polar and switches."], "agreement": {"margin": 0.3, "all methods": {"on_each_pair's_order": {"agree": 6, "disagree": 0}}}}]}